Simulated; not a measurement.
{"formula": "Hf4CoAu", "space_group": "P4/mmm", "property": "Mössbauer parameters", "of": {"nucleus": "197Au"}, "method": {"name": "r²SCAN", "program": "dft", "known_error": "Those of linear gold(I) were 11 to 38% too small, and those of square-planar gold(III) up to 1.9 mm/s off, most of all where the measured one is near zero. These runs use the DFT code's usual PAW data, as the ground state did."}, "notes": ["The hyperfine field rests on the calculated magnetic order, leaves out its orbital and dipolar parts, which can be as large, and isn't given as a value. It has hardly been tested at this nucleus, and may be several times off.", "Spin–orbit coupling is left out, which can move the gradients at and beside Hf and Au. In our tests it moved some heavy elements' by next to nothing, and Bi's in Bi₂Se₃ by over half.", "The gradients are those of the magnetic state, whose order, uneven filling of the orbitals or slight distortion can give a site a gradient or an asymmetry that the structure's symmetry forbids.", "The line was fitted to shifts from −1.47 to +2.45 mm/s, so one outside that range may be further off.", "The remaining notes are on the crystal's structure and ground state.", "r²SCAN puts the magnetic metals Cr, Fe and Co too low in energy beside many of their compounds, so one that has been made can seem unstable, most of all where that element is among its competing phases.", "r²SCAN can give a metal moments that are too large, or that the real one lacks, and can choose the wrong order."], "caution": "The crystal's structure or ground state is in some doubt; see the notes after the results.", "values": {"sites": {"Au": {"isomer_shift_mm_per_s": null, "quadrupole_splitting_mm_per_s": -2.19, "Vzz_1e21_V_per_m2": -20.7, "asymmetry": 0, "Vzz_axis": "along c", "contact_hyperfine_field_T": null}}}, "structure": {"cell": {"a": 3.19, "c": 11.225}, "sites": [["Hf", "2g", 0, 0, 0.3281], ["Hf", "2h", 0.5, 0.5, 0.1422], ["Co", "1a", 0, 0, 0], ["Au", "1d", 0.5, 0.5, 0.5]], "relaxed_in": "r²SCAN", "starting_structure": "a guess, made by putting other elements into a structure that a learned potential had relaxed, and scaling its cell"}, "ground_state": {"method": "r²SCAN", "program": "dft", "energy_above_hull_meV_per_atom": 24, "magnetic_order": "antiferromagnetic", "kind_of_order_is_decided_in_this_method": false}, "notes_on_the_results": {"notes": ["The parameters are for atoms at rest. Velocities are for the γ ray of 77.3 keV. The splitting has the sign of eQVzz, for the ground level's tabulated quadrupole moment Q of +547 mb (Stone, IAEA, INDC(NDS)-0833, 2021).", "At Au the isomer shift comes out as +5.36 mm/s.", "At Au the calculation gives a contact hyperfine field of zero.", "By Löwdin's projections in the DFT code, Au's d orbitals hold 9.55 electrons, and dxy + dx²−y² − (dxz + dyz)/2 − dz² is +0.01, with z along the axis of Vzz. These counts move charge from anions to cations, so they compare only between sites with like neighbours, and to about 0.03 electron. A positive imbalance makes Vzz more positive, but uneven p orbitals, which aren't counted, often outweigh it.", "The isomer shift is against a source in Pt, from the density at the nucleus by a straight line that is fitted to the measured shifts of 12 sites. It misses those by nearly a fifth of their range, so the shift isn't given as a value.", "The remaining notes are on the crystal's structure and ground state.", "The magnetic order is undecided, since the lowest states are too close to rank with confidence."]}, "run_times": {"this_property": ["r²SCAN single point with electric field gradients (12 atoms, 784 k-points, spin-polarised): 3.1 min on 16 vCPUs (Intel Xeon).", "r²SCAN single point with electric field gradients on a coarser k-mesh as a check (12 atoms, 484 k-points, spin-polarised): 5.7 min on 4 vCPUs (Intel Xeon).", "r²SCAN single point (12 atoms, 484 k-points, spin-polarised): 50 s on 16 vCPUs (AMD EPYC).", "Together these used 86 vCPU-minutes."]}}